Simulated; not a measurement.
{"material": "amorphous Si₅₈Mg₃₄Ca₈ oxynitride with 24% N", "nominal_atomic_percent": {"Ca": 3.32, "Mg": 14.1, "N": 14.04, "O": 44.47, "Si": 24.06}, "how_its_cells_were_made": "The learned potential PET-MAD-S 1.6 cooled 6 melts of about 100 atoms (starting temperature 3700 to 4100 K) at 81 to 90 K/ps, with its pressure corrected to DFT's, to 45% of their starting temperature, and then to 300 K in a few ps. VASP, in r²SCAN+rVV10 without spin, then relaxed each glass's atoms and volume at 0 K. Springs kept the hot anions from pairing. So fast a quench leaves more disorder than a real glass has, and the composition may really crystallise or unmix.", "cell": "Number 2 of 6. One cell's values scatter about the glass's.", "atoms_in_the_cell": {"Ca": 4, "Mg": 14, "N": 14, "O": 45, "Si": 24}, "structure": {"method": "A learned potential's quench, last relaxed in r²SCAN+rVV10 by our DFT code.", "cubic_cell_side_angstrom": 10.795, "positions_angstrom": {"Ca": [[0.93, 0.68, 5.17], [6.59, 1.5, 0.93], [1.46, 3.96, 7.67], [5.84, 6.32, 9.43]], "Mg": [[4.88, 9.21, 2.14], [3.4, 10.08, 7.39], [0.81, 8.07, 5.24], [9.67, 4.02, 2.0], [9.46, 2.61, 6.55], [9.67, 10.39, 0.98], [4.82, 2.44, 8.92], [6.38, 9.45, 4.93], [9.54, 5.83, 7.86], [9.1, 10.05, 6.35], [1.24, 4.67, 2.48], [1.33, 9.01, 1.83], [4.46, 5.82, 1.8], [6.56, 0.81, 6.86]], "N": [[3.61, 8.96, 9.2], [7.65, 8.6, 6.44], [5.22, 2.36, 6.92], [7.99, 10.79, 10.52], [4.07, 0.93, 10.15], [8.14, 6.12, 1.94], [4.63, 2.21, 4.21], [2.86, 3.75, 5.74], [6.91, 8.41, 9.18], [0.08, 5.64, 1.08], [8.76, 10.73, 2.78], [10.12, 8.36, 2.07], [7.89, 8.23, 3.79], [9.64, 6.76, 5.73]], "O": [[7.53, 8.55, 1.11], [1.44, 1.97, 10.71], [6.79, 6.38, 5.28], [10.21, 9.44, 4.67], [3.02, 1.04, 6.23], [10.33, 0.21, 9.45], [9.51, 1.64, 4.88], [5.02, 0.41, 2.3], [5.93, 5.24, 0.51], [4.66, 9.09, 4.17], [3.79, 6.63, 0.05], [0.45, 5.73, 8.9], [1.4, 7.69, 10.55], [7.37, 0.3, 5.14], [2.08, 8.36, 3.51], [5.69, 5.01, 7.22], [5.35, 7.46, 7.27], [10.42, 4.78, 3.75], [1.99, 0.41, 8.67], [1.38, 5.97, 5.3], [0.74, 0.13, 1.62], [6.45, 2.95, 9.7], [2.48, 9.13, 5.88], [8.31, 0.55, 7.74], [2.82, 0.04, 3.81], [6.71, 3.74, 5.13], [5.52, 10.01, 7.15], [8.03, 3.54, 1.12], [6.0, 4.25, 2.71], [8.98, 2.41, 9.49], [8.15, 5.07, 9.08], [0.16, 10.16, 7.01], [2.79, 1.92, 2.14], [0.26, 1.92, 7.42], [9.65, 7.24, 10.46], [5.59, 9.78, 0.27], [10.29, 4.39, 6.48], [0.4, 2.82, 2.13], [7.28, 2.09, 3.25], [2.97, 2.97, 8.91], [4.1, 6.16, 5.34], [5.61, 7.35, 2.37], [2.96, 5.18, 3.21], [3.22, 9.2, 0.86], [7.72, 3.22, 7.41]], "Si": [[1.29, 1.65, 1.5], [6.3, 3.59, 6.68], [0.3, 6.43, 10.34], [2.86, 5.17, 4.86], [6.43, 8.7, 7.62], [4.12, 10.07, 10.36], [10.54, 5.41, 5.21], [3.84, 2.36, 5.83], [2.59, 1.59, 9.66], [3.09, 9.28, 4.4], [3.01, 7.95, 10.4], [9.64, 6.88, 1.32], [7.1, 9.33, 10.52], [9.3, 9.21, 3.32], [6.08, 3.04, 3.82], [8.79, 0.77, 9.28], [0.47, 0.47, 8.12], [7.08, 4.78, 1.49], [3.86, 1.14, 3.1], [7.2, 7.52, 2.35], [7.83, 3.51, 9.13], [8.11, 7.4, 5.34], [8.31, 0.99, 3.97], [5.45, 6.28, 6.18]]}}, "density": {"method": "The volume that VASP's r²SCAN+rVV10 gave after the learned potential's quench.", "known_error": "It was 4% from the measured density (root mean square) in 45 oxide glasses and dense films.", "g_per_cm3": 2.76}, "thermal_conductivity": {"method": "Calculated by the harmonic theory of Allen and Feldman, in r²SCAN+rVV10 without spin, by our plane-wave PAW DFT code. That relaxed the cell's atoms again at its volume, to 0.003 eV/Å, and found its force constants by perturbation theory, at 500 eV and Γ. They were interpolated to 4×4×4 wavevectors, with the long-ranged forces of the Born charges. A mode's diffusivity sums its couplings to the others by the heat flux, and we gave that sum's delta function a Gaussian's standard deviation of 1.4 meV, which is four spacings of the lower half of the modes. The modes have Bose–Einstein statistics, and the structure is frozen at every temperature. Anharmonicity, the long free paths of sound waves, any electrons' heat and a film's interfaces are left out.", "known_error": "It usually reads low, and it failed its check on films. For about 55 bulk oxide glasses at room temperature, it gave a median 0.8 of the measured value, and 0.65 to 1.1 for eight in ten. About a quarter of those were measured as diffusivities, which we multiplied by our own heat capacities. For 19 oxide and nitride films the median was 0.8 too, but that range was 0.5 to 1.6, and it predicted the changes between one laboratory's films no better than assuming none. In–Zn and In–Ga–Zn oxides read 0.45 to 0.75, and no oxide of Hf or Zr could be checked. Other temperatures are nearly unchecked, and the cold values can be much lower still, as Si₃N₄'s was at 100 K.", "at_300_k_w_per_m_k": 1.04, "along_x_y_and_z_at_300_k_w_per_m_k": [1.15, 1.01, 0.953], "by_temperature_w_per_m_k": {"100 K": 0.482, "150 K": 0.703, "200 K": 0.855, "250 K": 0.96, "300 K": 1.04, "400 K": 1.14, "500 K": 1.19, "600 K": 1.23}}, "dielectric_response": {"method": "Perturbation theory in r²SCAN+rVV10 by our DFT code, on a shifted 2×2×2 mesh, with the ions' part from the harmonic modes at Γ. One soft mode can dominate that part in a cell.", "known_error": "These weren't themselves checked against measurements. In 356 oxide cells both constants were a median 2% above those of a method in VASP, whose static constant erred by about 25% against measured oxides. That one was 1.6 to 1.8 times too high for five of nine films with much La or Zr, and only 0.4 to 0.6 of the four highest measured constants, those of Nb₂O₅, SrTa₂O₆, LaLuO₃ and a bismuth borate.", "electronic_dielectric_constant": 2.84, "static_dielectric_constant": 7.67, "mean_born_charges_e": {"Ca": 2.4, "Mg": 2.03, "N": -2.12, "O": -1.8, "Si": 3.02}}, "run_times": ["r²SCAN+rVV10 relaxation, perturbation theory with a field and Allen–Feldman sums in our DFT code (101 atoms): 479 s on 16 vCPUs (AMD EPYC)."]}